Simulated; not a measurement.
{"formula": "LaRu2Ga3", "space_group": "Cmcm", "property": "optical response and colour of a metal", "method": {"name": "r²SCAN", "program": "dft", "known_error": "In our tests on 21 metals, its reflectance near 633 nm missed the measured one by 4 percentage points in the median, but by 19 to 28 in copper, TiN and AuAl₂, and in an earlier test by 38 in VN."}, "notes": ["The spectrum is that of independent particles, without local fields or spin–orbit coupling. The free electrons' damping isn't calculated, but taken as 0.1 eV. The transitions between bands are smeared by 0.1 eV, and their lifetimes, which would smooth peaks and dips, are left out.", "A reflectance is a flat surface's at normal incidence, and the colour is that of its mirror reflection in daylight. They and ε are means over polarisations. The film is free-standing and has that mean ε, and the sunlight is AM1.5G. The sphere is far smaller than the wavelength, and a value for a range is a mean over photon energy.", "r²SCAN misplaces the f levels of La, so the transitions from or to them are unreliable.", "The lowest plasmon is taken as the first energy at which ε₁ rises through zero with an ε₂ under 2, or under 5 if that zero is sharp. The strongest peak of energy loss can lie far higher. Over 8 eV ε₁ often grazes zero, so the plasmon can be many eV wide, and another zero could have counted. Its energy hasn't been tested against measurement."], "structure": {"cell": {"a": 9.804, "b": 7.77, "c": 5.768}, "sites": [["La", "4c", 0, 0.1583, 0.25], ["Ru", "8e", 0.2938, 0, 0], ["Ga", "4c", 0, 0.5505, 0.25], ["Ga", "8g", 0.1852, 0.7807, 0.25]], "relaxed_in": "r²SCAN", "starting_structure": "a calculated one from the Alexandria database"}, "values": {"unscreened_plasma_energy_of_free_electrons_eV": 3.44, "least_unscreened_plasma_energy_over_polarisations_eV": 3.05, "polarisation_of_plasmon_and_onset": "along c", "lowest_plasmon_eV": 15.2, "interband_onset_eV": null, "reflectance_percent": {"450 nm": 43, "550 nm": 48, "633 nm": 56, "650 nm": 57}, "permittivity_at_633_nm": {"ε1": -5.4, "ε2": 15}, "interband_ε2": {"0.5 eV": 73, "0.75 eV": 60, "1 eV": 39, "1.25 eV": 27, "1.5 eV": 23, "2 eV": 14, "3 eV": 9.1, "5 eV": 8.9}, "plasmonic_quality_−ε1/ε2_at_633_nm": 0.36, "colour_CIELAB": {"L*": 76, "a*": 3, "b*": 7, "C*": 8}, "sunlight_absorbed_by_an_opaque_piece_percent": 41, "daylight_through_a_10_nm_film_percent": 34, "width_of_hyperbolic_range_eV": 0.0, "absorption_of_a_small_sphere_in_water_um2_per_um3": {"400 to 700 nm": 21, "700 to 1350 nm": 5.8}, "mean_interband_ε2_from_800_to_2500_nm": 43}, "ground_state": {"method": "r²SCAN", "program": "dft", "energy_above_hull_meV_per_atom": 0, "magnetic_order": "none"}, "notes_on_the_results": {"notes": ["The free electrons' plasma energy is 3.44 eV (3.0 along a, 3.2 along b and 4.0 along c). The plasmon is given for light polarised along c, where the crystal conducts best. That polarisation's ε₁ first rises through zero at 2.16 eV, but with an ε₂ of 8.1 that is too damped to count as a plasmon. The lowest zero that is sharp, or has little loss, is the plasmon at 15.20 eV.", "For light polarised along c, the ε₂ of the transitions between bands is already over 1 at 0.3 eV, the lowest energy that is looked at, so no onset is given. A clear window, in which it stays under 1 just above the plasmon, is looked for only where the plasmon lies under 5 eV.", "At 633 nm, by axis, ε is −8.4 + 21i along a, −5.8 + 15i along b and −1.9 + 9.1i along c. Depending on the polarisation, it reflects 63% along a, 58% along b and 46% along c, a contrast of 18 points by the unrounded values.", "The absorption of a small sphere of it in water has no strong, clear peak between 0.5 and 5 eV, but rises to 50 μm² per μm³ by 5 eV. The sphere's plasmon needs ε₁ near −3.5 and a small ε₂.", "From 2.17 eV to 3.43 eV, ε₁ is negative for one polarisation and positive for another, and that is the widest of several such stretches. But to count as hyperbolic it has to be larger in size than ε₂ in both, and no such range is 0.05 eV wide. Within that stretch it comes nearest at 2.52 eV, where ε is −2.4 + 13i along a, −3.0 + 11i along b and 2.2 + 8.1i along c."]}, "run_times": {"this_property": ["r²SCAN single point with independent-particle optics (12 atoms, 288 k-points, 144-point k-mesh for the optics, 194 bands, k·p interpolation between the k-points): 3.1 min on 4 vCPUs (AMD EPYC)."]}}